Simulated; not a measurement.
{"formula": "CsRhH4", "space_group": "C2/c", "property": "Bader charges", "method": {"name": "r²SCAN, with Bader's analysis of the density", "program": "our DFT code", "known_error": "In our tests on over 100 crystals, our DFT code's and VASP's mean charges of an element differed by 0.01 e in the median, and by about 0.3 e at most, in perchlorates, where our DFT code's match a calculation with all the electrons."}, "notes": ["Sites are numbered by element in the order of the structure's list, and are given only where an element's atoms differ by 0.05 e or more.", "A Bader charge is not an oxidation state: in a salt it's usually smaller, and in an alloy it also counts how the atoms share the space.", "Our own script averages the atoms' charges, and gives any maximum of the density on a bond between two like atoms of a non-metal or metalloid to those atoms.", "The remaining notes are on the crystal's structure and ground state.", "The gap in r²SCAN is typically 20 to 30% too narrow, by our tests."], "values": {"mean_charges_e": {"Cs": 0.83, "Rh": 0.27, "H": -0.28}, "charges_of_unlike_sites_e": {"H1": -0.23, "H2": -0.32}, "mean_basin_volumes_Å3": {"Cs": 40.4, "Rh": 20.1, "H": 8.8}}, "structure": {"cell": {"a": 6.398, "b": 12.869, "c": 4.91, "beta": 94.78}, "sites": [["Cs", "4e", 0, 0.1445, 0.25], ["Rh", "4e", 0, 0.4534, 0.25], ["H", "8f", 0.1117, 0.3631, 0.4163], ["H", "8f", 0.1549, 0.4518, 0.9861]], "relaxed_in": "r²SCAN", "starting_structure": "a calculated one from the Alexandria database"}, "ground_state": {"method": "r²SCAN", "program": "our DFT code", "energy_above_hull_meV_per_atom": 47, "magnetic_order": "none"}, "notes_on_the_results": {"notes": ["The basins leave out 5% of the cell, where the density is under 0.001 electrons per bohr³."]}, "run_times": {"this_property": ["Our DFT code, r²SCAN single point with Bader charges (12 atoms, 192 k-points): 29 s on 4 vCPUs (Intel Xeon)."]}}